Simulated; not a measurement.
{"formula": "Ag3NSeO3", "space_group": "R3c", "property": "point defect", "of": {"defect": "C on N's site"}, "method": {"name": "r²SCAN supercell at one k-point, searched from several starting structures in PBEsol, relaxed in VASP, given its energies by single points in our DFT code, corrected for its size, and set against HSE06's band edges", "program": "VASP 6.6.1 for the supercells' structures, with our DFT code for their energies, our DFT code for the band edges and the permittivity, and pydefect 0.10.1 for the correction", "known_error": "Twenty-four acceptors' levels were 0.26 eV from measured ones on average, and mostly too deep; formation energies were 0.5 eV off for Schottky and Frenkel pairs, nearly all in halides, and a like calculation of neutral oxygen vacancies was 0.8 eV off. All those tests but the oxygen vacancies' had VASP's energies for the supercells, and not our DFT code's. The cells weren't relaxed again in our DFT code, which would usually change the energies only slightly."}, "notes": ["Charges from +3 to −1 were calculated, in a supercell of 64 atoms whose images lie 10.5 Å apart. There, at one mean-value k-point, away from Γ, VASP relaxed 15 defect structures with PBEsol, and then, with r²SCAN, the best at each charge that the defect held. A relaxation stops, often at its first step in the second functional, once it is predicted to gain under 4 meV more in the first or 8 meV in the second, and that gain is counted. One that runs out of steps may have up to 50 meV left. The size correction (after Kumagai and Oba) uses a static permittivity of 8.1 to 10.6 by axis.", "Each charge's spin was chosen at a k-point that splits degenerate levels, and in PBEsol unless another came close there, so a higher one may be the true one. Only the nearest neighbours are listed, so longer bonds may be left out.", "The remaining notes are on the crystal's structure and ground state.", "r²SCAN puts Cu's and Ag's filled d levels too high, so such a compound's gap is typically 0.8 to 1.5 eV too narrow, and can close."], "caution": "Some of these results are doubtful; see the notes after them.", "structure": {"cell": {"a": 8.462, "c": 11.555}, "sites": [["Ag", "18b", 0.0609, 0.2614, 0], ["N", "6a", 0, 0, 0.068], ["Se", "6a", 0, 0, 0.2174], ["O", "18b", 0.0733, 0.2086, 0.2726]], "relaxed_in": "r²SCAN", "starting_structure": "a measured one from the Crystallography Open Database"}, "values": {"host_band_gap_eV": 1.85, "stable_charges": null, "transition_levels": [{"charges": "+1/0", "above_valence_band_eV": null, "below_conduction_band_eV": null}, {"charges": "0/-1", "above_valence_band_eV": null, "below_conduction_band_eV": null}], "formation_energy_with_fermi_level_at_valence_band_top_eV": {"+1": null, "0": null, "-1": 5.34}, "formation_energy_with_fermi_level_in_mid_gap_eV": null, "growth_for_these_energies": {"chemical_potentials_from_elements_at_0_K_eV": {"C": -2.13, "N": 0.0}, "in_equilibrium_with": ["the phases into which the crystal would decompose, in its place", "elemental Ag", "solid Ag₂SeO₃ from the Materials Project", "solid Ag₂Se from the Materials Project", "solid Ag₂CO₃ from the Materials Project"]}, "unpaired_electrons": {"+1": 2, "0": 1, "-1": 0}}, "ground_state": {"method": "r²SCAN", "program": "our DFT code", "energy_above_hull_meV_per_atom": 327, "magnetic_order": "none"}, "notes_on_the_results": {"notes": ["Aligned by the mean electrostatic potential, HSE06's valence-band top lies 0.63 eV below r²SCAN's, and its conduction-band bottom 0.30 eV above r²SCAN's, whose gap is 0.93 eV with the supercell's settings. Unless it is said below, a deep level stays put while those edges move, so its depth changes by that edge's shift.", "The formation energies and levels are from single points in our DFT code with r²SCAN, at the same k-point, on the structures that VASP relaxed: the perfect cell's and the defect's at charges of +3, +1, 0 and −1, and also as the trapped hole distorts it. The elements' energies are our DFT code's too, as the chemical potentials are. The structures, the spins, the orbitals that decide which states count and the relaxation that follows a capture are VASP's. So are r²SCAN's own gap and band edges above. Any other structure's energy is VASP's, plus the two codes' difference at the nearest of those charges.", "At a charge of −1, it has 1 Se at 1.81 Å and 3 Ag at 2.09 Å, where N had 1 Se at 1.73 Å and 3 Ag at 2.15 Å. At a charge of 0, with one unpaired electron and 54% of the atoms' spin on one C and two Ag, it has 1 Se at 1.85 Å and 3 Ag at 2.08 Å, where N had 1 Se at 1.73 Å and 3 Ag at 2.15 Å. At a charge of +1, with two unpaired electrons and 57% of the atoms' spin on one C and three Ag, it has 1 Se at 1.89 Å and 3 Ag at 2.08 Å, where N had 1 Se at 1.73 Å and 3 Ag at 2.15 Å.", "By these energies the crystal can't form from N₂ and O₂ at 1000 K and 1 bar (−1.03 eV for N and −1.10 eV for O), so, of the growths that its competing phases allow, the one that needs the least of those gases is taken, whether or not it is the best. These energies put the crystal 325 meV per atom above its competing phases of other formulas, so it is taken as level with them, which narrows the chemical potentials' range or fixes them.", "The following capture's numbers are only for information, and aren't settled, since the energy of one of its two charges isn't. At a charge of −1 the defect can capture a hole from the valence-band top, which frees 1.26 eV. The atoms then move, by 1.8 amu^½ Å in mass-weighted distance, and give 0.26 eV to phonons, so the emission peaks at 1.00 eV. Of that relaxation, 0.14 eV is the correction for the cell's size, mostly for the ions' polarisation beyond it. The motion and its forces are only those within the cell. By the forces that set off that motion, the phonons' mean energy is 48 meV. That makes the band 0.26 eV wide at half its height in the cold, and 0.31 eV at 300 K. The classical barrier to capture and the Huang–Rhys factor are too sensitive to the small forces that were left on the initial structure to be given. Any error in HSE06's gap passes into these energies. Stiff modes rule the phonons' mean energy, so a Huang–Rhys factor made from it would be a lower bound. In our tests in GaN, this method's emission peaks were 0.15 to 0.9 eV too low.", "This method gives each carrier all of its band edge's move from r²SCAN to HSE06, or none of it, though a carrier may really take a part. Carriers that several atoms near the defect share are given none, which may leave the calculated state too low at a charge of +1 and 0. Carriers in a wide orbital are given all of it, which raises the calculated state by 2.5 eV at a charge of +3, and may be too much. So the energy at a charge of +3, +1 or 0 turns on that, and isn't settled. That leaves the list of stable charges and the levels (+1/0) and (0/−1) unsettled.", "These numbers aren't settled, and are only for information. In mid-gap the formation energy came out at 4.08 eV.", "No growth is in equilibrium with so unstable a crystal. Its own atoms' chemical potentials are on average 0.33 eV higher than those that are used, and one element's may be many times that, which would shift the formation energies, but not the levels.", "With two or more holes, this defect may have a lower structure than the search found, since the atoms around it can then bond or move in more ways than were tried. So the values that this is likeliest to change aren't given, and the others are for the structures that were found."]}, "run_times": {"this_property": ["Our DFT code, r²SCAN single point, 7 runs: from 12 s (16 atoms, 50 k-points) to 86 s (64 atoms, 1 k-point, spin-polarised) on 4 vCPUs, summing to 5.0 min.", "Our DFT code, HSE06 single point (16 atoms, 80 k-points): 56 s on 16 vCPUs (AMD EPYC).", "Our DFT code, r²SCAN single point with band energies, 2 runs (16 atoms, 108 k-points): 10 s (bands at 4 k-points) and 26 s (bands at 14 k-points) on 4 vCPUs.", "Our DFT code, r²SCAN DFPT Γ-point phonons, permittivity and Born charges with their ground state (16 atoms, 108 k-points, further k-points of its own for the field's response): 1.9 min on 16 vCPUs (AMD EPYC).", "pydefect, finite-size charge corrections, 24 runs: 2 to 3 s each on 4 vCPUs, summing to 59 s.", "Its runs, timed or not, include those on the perfect crystal, and any on an element, but not those behind its hull of competing phases."]}}